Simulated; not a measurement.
{"formula": "Co3(PO4)2·8H2O", "space_group": "C2/m", "property": "relaxed structure and formation energy", "method": {"name": "r²SCAN+U+rVV10 (U = 2.3 eV on Co)", "program": "dft", "known_error": "On oxides and halides with a U in our tests, it missed measured formation enthalpies by 0.03 eV per atom and volumes by 2% on average. Its competing phases and elements may have used any of our builds. Put on one zero, their energies agreed within 0.13 meV per atom in nine of ten, but about one magnetic run in fifty ended in another state."}, "notes": ["The hull is built from a list of measured and predicted phases of these elements, in the same method. Most of those were relaxed by a learned potential and then loosely by DFT, which in a few left the potential's cell as it was.", "The energies of the metals with a U, and of O₂, F₂ and Cl₂, each have a shift that is fitted to measured formation enthalpies.", "The formation energy leaves out zero-point energy, which matters with so much hydrogen.", "A label such as Co1 counts that element's sites, in the structure's order.", "The formation energy is relative to Co's fitted energy, H₂ molecules, black P (measured enthalpies usually start from red P or else from white P, which lies higher) and O₂'s fitted energy.", "Our list of phases has no other structure of this formula, so none was compared.", "In our tests on oxides, the gap in r²SCAN with a U missed measured ones by 0.5 eV on average, and was about as often too wide as too narrow.", "r²SCAN+U+rVV10 can choose the wrong magnetic order, or give one to a crystal that really has none."], "caution": "Some of these results are doubtful; see the notes after them.", "values": {"formation_energy_eV_per_atom": -1.431, "energy_above_hull_meV_per_atom": 0, "band_gap_eV": 3.11, "gap_is_direct": false, "least_direct_gap_eV": 3.49, "density_g_per_cm3": 2.91, "volume_Å3_per_atom": 7.88, "magnetic_order": "ferrimagnetic", "kind_of_order_is_decided_in_this_method": false, "net_moment_μB_per_formula_unit": 3.0, "dimensions_of_bonding": 2, "is_polar": false, "nearest_neighbours_Å": {"H–O": 0.98, "P–O": 1.54, "Co–O": 2.02}, "neighbours": {"Co1 and Co2": "6 O at 2.02 to 2.15 Å [CoO₆ octahedron, angles 87 to 95°]", "H1, H3 and H4": "1 O at 0.98 to 0.99 Å, facing 1 O at 1.77 to 1.83 Å (O–H···O 157 to 169°)", "H2": "1 O at 0.99 Å, facing 1 O at 1.70 Å (O–H···O 167°)", "P": "4 O (3 at 1.54 and 1 at 1.57 Å)", "O1 and O5": "1 P at 1.54 to 1.57 Å and 1 Co at 2.02 to 2.12 Å (P–O–Co 124°)", "O2": "1 P at 1.54 Å and 2 Co at 2.08 Å", "O3 and O4": "2 H at 0.98 to 0.99 Å (105 to 108° apart) and 1 Co at 2.09 to 2.15 Å"}, "shortest_distances_of_other_pairs_Å": {"Co–Co": 2.92}, "lowest_mixture_of_other_formulas": [{"formula": "Co3(PO4)2·4H2O", "space_group": "P2_1/c", "share_of_atoms": 0.676, "formation_energy_eV_per_atom": -1.589, "structure_is_by_analogy": true}, {"formula": "H2O", "space_group": "R-3", "share_of_atoms": 0.324, "formation_energy_eV_per_atom": -1.085, "structure_is_from": "the Materials Project"}], "energy_above_that_mixture_meV_per_atom": -6}, "measured": ["Measured: density 2.769 g/cm³ (298 K)."], "structure": {"cell": {"a": 9.972, "b": 12.962, "c": 4.669, "beta": 104.98}, "sites": [["Co", "2a", 0, 0, 0], ["Co", "4g", 0, 0.3875, 0], ["H", "8j", 0.0343, 0.2145, 0.2795], ["H", "8j", 0.1278, 0.0825, 0.6379], ["H", "8j", 0.1269, 0.2992, 0.4846], ["H", "8j", 0.1905, 0.1299, 0.9549], ["P", "4i", 0.3138, 0, 0.3839], ["O", "4i", 0.156, 0, 0.3765], ["O", "4i", 0.3927, 0, 0.7141], ["O", "8j", 0.1017, 0.1169, 0.8054], ["O", "8j", 0.1009, 0.2702, 0.2833], ["O", "8j", 0.156, 0.4002, 0.7681]], "relaxed_in": "r²SCAN+U+rVV10 (U = 2.3 eV on Co)", "before_relaxation": {"source": "a calculated one from the Materials Project", "space_group": "C2/m", "cell": {"a": 10.124, "b": 13.398, "c": 4.702, "beta": 104.93}, "sites": [["Co", "2a", 0, 0, 0], ["Co", "4g", 0, 0.39, 0], ["H", "8j", 0.0443, 0.2198, 0.2795], ["H", "8j", 0.123, 0.0813, 0.6334], ["H", "8j", 0.1331, 0.3058, 0.4759], ["H", "8j", 0.1831, 0.1313, 0.9441], ["P", "4i", 0.3134, 0, 0.3845], ["O", "4i", 0.1564, 0, 0.3807], ["O", "4i", 0.3941, 0, 0.7129], ["O", "8j", 0.0953, 0.1166, 0.7975], ["O", "8j", 0.1061, 0.2764, 0.2753], ["O", "8j", 0.1583, 0.4021, 0.7684]]}}, "notes_on_the_results": {"notes": ["A learned potential took the relaxation's first steps, and DFT finished it. Its relaxation looked for no distortion of lower symmetry, except any that an order of spins or orbitals brings. A separate calculation of its harmonic phonons, in the same method, gave an imaginary mode. That may mean that the crystal would distort at 0 K, but in a metal or a magnet it can also be only an error of that calculation. These values are for the structure as given.", "Through its 6 O, Co1 shares corners with 2 P. Through its 6 O, Co2 shares an edge with 1 Co, and corners with 4 P. Through its 4 O, P shares corners with 5 Co.", "The strongest bonds, judged by their lengths, form layers, and the shortest contact between those is H–O at 1.82 Å. Between atoms other than H it is O–O at 2.79 Å.", "The relaxed crystal is itself among the listed phases, one from the Materials Project, and the Materials Project or the COD lists a sample in its space group.", "The magnetic order is undecided, since the lowest states are too close to rank with confidence.", "The gap depends on the order: in r²SCAN+U+rVV10 and on the same k-points, another state, with opposed spins and no net moment, has a gap that is 0.11 eV wider.", "Occupations of the d shells' natural orbitals, out of 1 for each spin, with U = 2.3 eV on Co: Co1, majority 1.00 × 4, 0.99 and minority 1.00, 0.99, 0.12, 0.09, 0.04; Co2, majority 1.00 × 5 and minority 1.00, 0.99, 0.11, 0.10, 0.03.", "The electrons with a U may settle in several states, and this is the lowest that a search found in this cell.", "The band gap runs from the top of the valence bands at the zone-boundary point k = (1, 0, −0.5) in the minority spin to the bottom of the conduction bands at the zone-boundary point k = (0.5, 0.5, −0.5) in the other. The least direct gap within one spin lies at the zone-boundary point k = (1, 0, −0.5). Here k is in the reciprocal axes of the conventional cell."]}, "run_times": {"relaxation_and_ground_state": ["The learned potential PET-OMat, first guess at the structure, which DFT may not use (37 atoms): 18 s on 4 vCPUs (AMD EPYC).", "r²SCAN+U+rVV10 single point, 22 runs: from 7 s (37 atoms, 24 k-points, spin-polarised, light settings) to 93 s (74 atoms, 24 k-points, spin-polarised, light settings) on 16 vCPUs (AMD EPYC), summing to 8.1 min.", "r²SCAN+U+rVV10 search for the lowest filling of the orbitals, 2 runs (37 atoms, 12 k-points, spin-polarised, light settings): 44 s to 4.2 min each on 4 vCPUs (AMD EPYC).", "r²SCAN+U+rVV10 relaxation, 5 runs (spin-polarised): from 28 s (37 atoms, 144 k-points, 2 steps) to 45 s (74 atoms, 80 k-points, 2 steps) on 16 vCPUs (AMD EPYC), summing to 2.9 min.", "r²SCAN+U+rVV10 single point with band energies, 2 runs (37 atoms, 160 k-points, spin-polarised): 23 s (bands at 30 k-points) and 28 s (bands at 92 k-points) on 16 vCPUs (AMD EPYC).", "Together these used 3.5 vCPU-hours."]}}